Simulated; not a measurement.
{"molecule": "Si(CF3)3", "what": "The cross section and rate for the ionisation of tris(trifluoromethyl)silicon by electrons, with its polarisability, in the gas", "formula": "C3F9Si", "ligands": {"CF3": "trifluoromethyl"}, "about": "Each species is calculated as one molecule in vacuum, in its lowest form found. Molecules are chosen to fill series, and some have never been made.", "series": ["The ions of M(CF3)3, in the gas", "The ions of SiX3, in the gas", "The ions of SiH₃₋ₙ(CF3)ₙ, in the gas", "The ions of SiMe₃₋ₙ(CF3)ₙ, in the gas", "The ions of Si(CF3)ₙ, in the gas", "The ions of Si(CF3)₃₋ₙFₙ, in the gas", "The ions of Si(CF3)₃₋ₙClₙ, in the gas"], "method": {"structure": "The lowest form found of the neutral, a doublet, from starts that the learned potential OrbMol-v2 proposed. It was relaxed in ωB97X-D3(BJ), in PySCF.", "cross_section": "The binary-encounter-Bethe (BEB) model of Kim and Rudd (Phys. Rev. A 50, 3954), a formula with no fitted constant, on the binding and kinetic energies of Hartree–Fock orbitals from PySCF 2.15.1. Those are in def2-TZVP. The level with the largest share (96%) of the orbital that ωB97X-D3(BJ)'s ion lacks is moved to ωB97M-V's vertical ionisation energy, as is any that lies above that, and the others keep Hartree–Fock's energies, which are often too deep. The rates depend strongly on those levels, so they're rougher than the peak. It's the total over all the ions that a collision gives, but leaves out excitation followed by autoionisation. Orbitals of like energies are listed together. Atoms beyond Ne have that basis uncontracted, and SBKJC core potentials, after Huo and Kim (Chem. Phys. Lett. 319, 576). Ionisation from those cores is left out.", "on_G₀W₀'s_levels": "The same sum, on ωB97X-D3(BJ)'s orbitals in that basis, with their binding energies from PySCF's G₀W₀ (density-fitted, by analytic continuation), and with no level moved. Each estimates a band of the photoelectron spectrum, without spin–orbit coupling, though beyond about 20 eV a real band often breaks up into satellites. Levels that DFT puts deeper than 40 eV only keep DFT's energies, and are marked so. A level's make-up is Löwdin's, in the free atoms' orbitals. Each spin has levels of its own, which only roughly stand for the ion's multiplets.", "dipole_and_polarisability": "ωB97M-V without its VV10 term, in PySCF, with all electrons in x2c-TZVPPall and diffuse functions. The polarisability is the electronic part alone, from the dipole in small static fields."}, "checks_against_measurements": ["On 13 measured peak cross sections of main-group molecules (etchants, CO2 and halides of Si, Ga, Ge and Sn), BEB on Hartree–Fock's levels is off by a mean of 1.54 Å² (20.6%), and it misses the limits that were set beforehand (20% in values, 50% in their differences, and 85% of those with the right sign). Its mean signed error is -9.8%, and its largest is 3.71 Å². Its differences between related molecules are 38% off, and 10 of the 11 that are clearly not zero have the right sign. On those 13, BEB on G₀W₀'s levels is off by 22.7%, and misses the limits too. On 7 more (alcohols, oxides of nitrogen and C2H2), which are too few to judge, the two are off by 12.5% and 20.6%, or 16.1% and 19.5% with a rough value for SiMe4.", "The rates, and the cross sections away from the peak, aren't checked.", "On 240 measured photoelectron bands up to 20 eV, of 50 small closed-shell molecules with no metal (matched in order), G₀W₀ is off by a mean of 0.24 eV (1.6%) and at most 1.0 eV, which passes the limit of 3% that was set beforehand. On 58 measured first bands of closed shells, many with heavy atoms, G₀W₀ is off by a mean of 0.15 eV (1.3%) and at most 0.5 eV, which passes the limit of 3% that was set beforehand. Radicals' aren't checked.", "On 16 measured polarisabilities (of hydrides, halides, three metallocenes and OsO4), ωB97M-V is off by a mean of 0.31 Å³ (3.6%), which passes the limit of 6% that was set beforehand, as do its trends. It had no case like this one, so this counts as unchecked."], "vertical_ionisation_energy_eV": {"ωB97M-V": 10.24, "PBE0-D3(BJ)": 10.34, "r²SCAN-D4": 10.2, "B2GP-PLYP-D3(BJ)": 10.4}, "Hartree–Fock_orbitals_[binding_eV,kinetic_eV,electrons]": [[11.9, 26.5, 1, "moved to the ionisation energy"], [14.5, 62.4, 4], [17.6, 65.1, 1], [18.4, 66.0, 1], [18.4, 93.6, 10], [18.8, 90.1, 8], [19.9, 84.9, 12], [22.7, 71.2, 7], [22.9, 73.8, 9], [24.2, 54.5, 2], [26.9, 78.7, 4], [27.7, 65.2, 2], [45.0, 105.3, 12], [47.5, 91.7, 6], [313.7, 436.5, 6], [717.3, 1013.4, 18]], "BEB_cross_section_Å²": {"12 eV": 0.124, "15 eV": 0.363, "20 eV": 1.22, "30 eV": 5.16, "50 eV": 10.4, "70 eV": 12.8, "100 eV": 14.1, "200 eV": 13.3, "500 eV": 8.94, "1000 eV": 5.75}, "its_peak": {"eV": 120, "Å²": 14.2}, "BEB_rate_coefficient_for_Maxwellian_electrons_m³_per_s": {"kT = 2 eV": {"value": 6.8e-17, "with_the_methods'_highest_and_lowest_ionisation_energies": [6.2e-17, 6.9e-17]}, "kT = 3 eV": {"value": 6.7e-16, "with_the_methods'_highest_and_lowest_ionisation_energies": [6.4e-16, 6.8e-16]}, "kT = 5 eV": {"value": 6.3e-15, "with_the_methods'_highest_and_lowest_ionisation_energies": [6.1e-15, 6.3e-15]}, "kT = 10 eV": {"value": 5.1e-14, "with_the_methods'_highest_and_lowest_ionisation_energies": [5.1e-14, 5.1e-14]}}, "on_G₀W₀'s_levels": {"G₀W₀_levels_[binding_eV,kinetic_eV,electrons,make-up]": [[10.8, 29.9, 1, "63% Si 3p"], [13.0, 68.8, 4, "52% F 2p"], [15.8, 70.1, 1, "73% F 2p, 21% Si 3s"], [15.8, 96.5, 6, "100% F 2p"], [16.3, 92.4, 10, "99% F 2p"], [16.4, 78.2, 2, "84% F 2p"], [16.5, 89.1, 1, "97% F 2p"], [17.4, 85.2, 12, "99% F 2p"], [20.0, 62.9, 4, "62% F 2p, 27% C 2p"], [20.7, 76.0, 12, "73% F 2p"], [21.6, 53.9, 2, "49% F 2p, 32% C 2p"], [24.0, 82.5, 4, "54% F 2p, 21% C 2s"], [24.4, 63.4, 2, "35% F 2p, 22% C 2s"], [38.6, 105.7, 12, "82% F 2s"], [40.0, 89.5, 2, "69% F 2s, 21% C 2s", "DFT's"], [41.1, 90.3, 4, "68% F 2s"], [287.0, 436.0, 6, "100% C 1s", "DFT's"], [675.4, 1012.8, 18, "100% F 1s", "DFT's"]], "BEB_cross_section_Å²": {"12 eV": 0.0724, "15 eV": 0.416, "20 eV": 2.23, "30 eV": 7.38, "50 eV": 13.3, "70 eV": 15.9, "100 eV": 17.1, "200 eV": 15.8, "500 eV": 10.5, "1000 eV": 6.67}, "its_peak": {"eV": 113, "Å²": 17.2}, "BEB_rate_coefficient_for_Maxwellian_electrons_m³_per_s": {"kT = 2 eV": 7.5e-17, "kT = 3 eV": 9.2e-16, "kT = 5 eV": 9.2e-15, "kT = 10 eV": 7.1e-14}, "agreement": "Its first level, at 10.75 eV, is 5% above ωB97M-V's vertical ionisation energy. Its peak is 21% above that on Hartree–Fock's levels, and its rate at kT = 3 eV is 37% above theirs."}, "in_ωB97M-V": {"dipole_moment_D": 1.72, "mean_polarisability_Å³": 11.0}, "atoms_in_ωB97X-D3(BJ)_Å": "Si 0.000 0.000 0.000; F 0.818 2.000 -1.698; C 1.360 1.081 -0.872; F 2.184 0.307 -1.610; F 2.115 1.743 0.029; F -2.058 1.785 -0.346; C -1.373 1.206 0.662; F -2.265 0.559 1.439; F -0.824 2.194 1.401; F -0.008 -2.149 -1.705; C -0.817 -1.127 -1.358; F -1.097 -0.432 -2.480; F -1.974 -1.655 -0.905", "run_times": ["ωB97X-D3(BJ) relaxations of a neutral species, with its vibrations, and its single points in four functionals and with spin–orbit coupling, and its ions at that structure, its Hartree–Fock orbitals and its dipole in small fields, in PySCF (13 atoms): 873 s on 16 vCPUs (AMD EPYC).", "ωB97X-D3(BJ) single points of a neutral and its cation, with the neutral's Hartree–Fock orbitals and G0W0 levels, in PySCF (13 atoms): 474 s on 16 vCPUs (Intel Xeon)."]}